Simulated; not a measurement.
{"formula": "Mn2V2O7", "space_group": "C2/m", "property": "band gap", "method": {"name": "HSE06, without phonons or spin–orbit coupling", "program": "dft", "known_error": "In our tests on 44 magnetic insulators of 3d metals, HSE06 missed the measured gap, mostly an edge of absorption, by 0.7 eV on average, and was usually too wide."}, "notes": ["Coordinates of k are in the reciprocal axes of the conventional cell.", "The remaining notes are on the crystal's structure and ground state.", "r²SCAN+U can choose the wrong magnetic order, or give one to a crystal that really has none."], "values": {"band_gap_eV": 2.18, "gap_type": "direct", "valence_top_at": "zone-boundary point k = (0, 1, 0)", "conduction_bottom_at": "zone-boundary point k = (0, 1, 0)", "least_direct_gap_eV": 2.18, "sizes_of_the_largest_moments_within_atomic_spheres_μB": {"Mn": 4.16, "V": 0.16}}, "measured": ["The measured optical gap is 1.72 eV, at an unstated temperature, by UV-vis spectroscopy, on a film, taken here to be of the form with space group C2/m (Ninova et al., arXiv:2006.12260, 2020).", "A measured optical gap includes the effect of vibrations, which usually narrow it, by as much as 1 eV in the widest gaps. The exciton's binding lowers it too, and only some calculations include that. It can lie above a calculated one where the gap is indirect or forbidden, or where it is read from a Tauc plot, which depends on the kind of transition that is assumed.", "Measured: band gap 1.75 eV (beta, monoclinic thortveitite-like, powder, UV-vis diffuse reflectance).", "Measured on Mn2V2O7 (alpha, triclinic, P-1): ordered moment 5.19 μB (single crystal, for Mn, 4 K, single-crystal neutron diffraction refinement).", "Measured on Mn2V2O7 (phase not stated): smallest direct gap 1.75 eV (film, optical, Tauc plot).", "Measured on Mn2V2O7 (phase not stated): smallest direct gap 1.75 eV (film, optical direct transition).", "Measured on Mn2V2O7 (phase not stated): smallest direct gap 1.75 eV (film, UV-visible absorption)."], "structure": {"cell": {"a": 6.584, "b": 8.742, "c": 4.983, "beta": 102.82}, "sites": [["Mn", "4g", 0, 0.311, 0], ["V", "4i", 0.2394, 0, 0.4013], ["O", "2c", 0, 0, 0.5], ["O", "4i", 0.4134, 0, 0.7189], ["O", "8j", 0.2324, 0.1624, 0.21]], "relaxed_in": "r²SCAN+U (U = 1.7 eV on Mn and 1 eV on V)", "starting_structure": "a measured one from the Crystallography Open Database"}, "ground_state": {"method": "r²SCAN+U", "program": "dft", "energy_above_hull_meV_per_atom": 0, "band_gap_eV": 1.29, "magnetic_order": "ferromagnetic"}, "notes_on_the_results": {"notes": ["Both edges belong to the majority spin."]}, "run_times": {"this_property": ["HSE06 single point with band energies (11 atoms, 75 k-points, bands at 7 k-points, spin-polarised): 95 s on 16 vCPUs (AMD EPYC)."]}}